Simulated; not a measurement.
{"formula": "KZnScS3", "space_group": "Cmcm", "property": "Bader charges", "method": {"name": "r²SCAN, with Bader's analysis of the density", "program": "our DFT code", "known_error": "In our tests on over 100 crystals, our DFT code's and VASP's mean charges of an element differed by 0.01 e in the median, and by about 0.3 e at most, in perchlorates, where our DFT code's match a calculation with all the electrons."}, "notes": ["A Bader charge is not an oxidation state: in a salt it's usually smaller, and in an alloy it also counts how the atoms share the space.", "Our own script averages the atoms' charges, and gives any maximum of the density on a bond between two like atoms of a non-metal or metalloid to those atoms.", "The remaining notes are on the crystal's structure and ground state.", "The gap in r²SCAN is typically 20 to 30% too narrow, by our tests."], "structure": {"cell": {"a": 3.814, "b": 14.147, "c": 10.071}, "sites": [["K", "4c", 0, 0.2557, 0.25], ["Zn", "4c", 0, 0.5367, 0.25], ["Sc", "4a", 0, 0, 0], ["S", "4c", 0, 0.9384, 0.25], ["S", "8f", 0, 0.3807, 0.5552]], "relaxed_in": "r²SCAN", "starting_structure": "a calculated one from the Alexandria database"}, "values": {"mean_charges_e": {"K": 0.85, "Zn": 0.86, "Sc": 1.89, "S": -1.2}, "mean_basin_volumes_Å3": {"K": 21.3, "Zn": 12.2, "Sc": 10.2, "S": 30.7}}, "ground_state": {"method": "r²SCAN", "program": "our DFT code", "energy_above_hull_meV_per_atom": 20, "magnetic_order": "none"}, "run_times": {"this_property": ["Our DFT code, r²SCAN single point with Bader charges (12 atoms, 144 k-points): 27 s on 4 vCPUs (Intel Xeon)."]}}